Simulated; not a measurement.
{"formula": "EuBiW2O9", "space_group": "Pnma", "property": "a calculation that gave no result", "of": "relaxed structure and ground state", "method": {"name": "optB86b-vdW", "program": "VASP 6.6.1", "in_general": "The crystal is relaxed with density functional theory in VASP, a plane-wave PAW code, using optB86b-vdW, a nonlocal van der Waals functional, with spin. DFT starts from a learned potential's guess (PET-MAD or PET-OMat) where that lies near the starting structure, and from the starting structure too where the guess goes far. A few collinear magnetic orders are tried wherever a moment survives, and the relaxation keeps the starting symmetry unless such an order lowers it. All this is at 0 K, for perfectly ordered crystals, without zero-point energy, spin–orbit coupling or a Hubbard U. VASP gives the energies, forces and stresses, and our own optimiser moves the atoms and the cell, with the stress corrected for the finite cutoff."}, "notes": ["Its times may leave out other runs that it had begun."], "structure": {"relaxed_in": null, "starting_structure": "a measured one from the Crystallography Open Database", "before_relaxation": {"space_group": "Pnma", "cell": {"a": 32.295, "b": 5.652, "c": 3.985}, "sites": [["Eu", "4c", 0.1667, 0.25, 0.2364], ["Bi", "4c", 0.0276, 0.25, 0.794], ["W", "4c", 0.294, 0.25, 0.3002], ["W", "4c", 0.422, 0.25, 0.7976], ["O", "4c", 0.2414, 0.25, 0.226], ["O", "4c", 0.2984, 0.25, 0.742], ["O", "4c", 0.4269, 0.25, 0.243], ["O", "8d", 0.0281, 0.5237, 0.2357], ["O", "8d", 0.1114, 0.5047, 0.2329], ["O", "8d", 0.1788, 0.0254, 0.7294]]}}, "notes_on_the_results": {"notes": ["It was stopped before it finished."]}, "run_times": {"this_calculation": ["The learned potential PET-OMat, first guess at the structure, which DFT may not use (52 atoms): 15 s on 4 vCPUs (AMD EPYC).", "VASP, optB86b-vdW single point, 2 runs (52 atoms, 18 k-points, spin-polarised, light settings): 26 to 43 min each on 32 vCPUs.", "The learned potential PET-OMat, finite-difference Hessian to precondition DFT's relaxation, 3 runs (52 atoms): 12 to 14 s each on 4 vCPUs, summing to 40 s.", "VASP, optB86b-vdW relaxation, unfinished, 2 runs (52 atoms, 36 k-points, spin-polarised): 5.0 h each on 32 vCPUs.", "VASP, optB86b-vdW relaxation (52 atoms, 20 k-points, spin-polarised, 9 steps): 3.9 h on 32 vCPUs (Intel Xeon).", "Together these used 483 vCPU-hours."]}}